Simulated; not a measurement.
{"material": "β-Ga₂O₃/β-In₀.₂₅Ga₁.₇₅O₃ on β-In₀.₂₅Ga₁.₇₅O₃(010)", "family": "junctions of β-Ga₂O₃'s alloys", "design": {"substrate": "beta-In0.25Ga1.75O3", "face": "010", "first": "beta-Ga2O3", "second": "beta-In0.25Ga1.75O3"}, "junction": "β-Ga₂O₃/β-In₀.₂₅Ga₁.₇₅O₃ on β-In₀.₂₅Ga₁.₇₅O₃(010)", "structure": "β-gallia", "substrate": "β-In₀.₂₅Ga₁.₇₅O₃", "face": "(010)", "method": {"program": "dft", "version": "0.2.0 for most permittivities and relaxations of superlattices", "settings": "PAW at 520 eV. Each layer is relaxed in r²SCAN as a strained bulk crystal. Its band edges are those of a dielectric-dependent hybrid, which is PBE0 with its share of exact exchange set once to the inverse of the layer's electronic permittivity in r²SCAN. r²SCAN adds the shifts from a finer k-mesh and from spin–orbit coupling. The potentials at the atoms of an r²SCAN superlattice line up the two layers, whose middles are held while the interfaces relax, and the barriers are the mean of its two interfaces'."}, "check_against_measurements": {"summary": "The barrier for electrons was compared with 10 measured junctions of β-(Al,Ga)₂O₃ on β-Ga₂O₃ (Bhuiyan et al., 2020, 2021 and 2023; Wakabayashi et al., 2018), each a valence offset from photoemission plus measured gaps, with up to 52% Al, which was rounded to eighths. Its mean error was 0.07 eV in a value and 0.12 eV in a change between two junctions, but nine of the ten come from one laboratory and are uncertain by 0.15 to 0.2 eV, and four are on (100), which isn't offered here since its calculated value depends by up to 0.2 eV on where the alloy's cell is cut. The barrier for holes, on which the type of alignment rests, failed its check, and the face's effect, alloys with In or more Al, other substrates and the gaps are unchecked.", "properties": {"barrier for electrons": {"bar": "met", "least_change_taken_as_resolved": "0.2 eV"}}, "failed": {"barrier for holes": "an error in a change of 0.133 eV, against a bar of 0.06 and 0.125 for predicting no change"}}, "warnings": "An alloy is one small ordered cell, the interfaces are undoped, and the atoms don't vibrate. Whether a layer could be grown, or would relax its strain, separate or take another structure, is untested.", "definitions": "The barrier for electrons is the second layer's conduction edge less the first's, and that for holes is the first's valence edge less the second's. Of the four methods, the last is the result, and the only one that the check against measurements speaks of. The substrate only sets the lattice in the plane. Strain is positive under tension, against a lattice that in an alloy is interpolated linearly between calculated ones.", "barriers_from_the_first_layer_into_the_second_eV": {"r²SCAN": {"electrons": -0.164, "holes": 0.08}, "HSE06": {"electrons": -0.175, "holes": 0.078}, "dielectric-dependent hybrid": {"electrons": -0.18, "holes": 0.071}, "that hybrid with spin–orbit coupling": {"electrons": -0.18, "holes": 0.071}}, "calculated_alignment": "between straddling and staggered, as one barrier is under 0.1 eV", "layers": [{"material": "β-Ga₂O₃", "is_an_ordered_model_of_an_alloy": false, "strains_along_the_cell_vectors_in_the_plane_percent": [0.9, 1.49], "principal_strains_in_the_plane_percent": [0.76, 1.83], "strain_along_the_growth_percent": -0.78, "mean_bonds_A": {"Ga–O": 2.008, "Ga–O in tetrahedra": 1.852}, "electronic_permittivity_r2scan": 3.8, "share_of_exact_exchange": 0.263, "orbitals_of_the_edges_r2scan": {"valence": {"O 2p": 0.986, "Ga 4p": 0.006, "Ga 3d": 0.007}, "conduction": {"O 2s": 0.313, "O 2p": 0.008, "Ga 4s": 0.662, "Ga 4p": 0.017}}, "gap_eV": {"r²SCAN": 2.866, "HSE06": 4.009, "dielectric-dependent hybrid": 4.856, "that hybrid with spin–orbit coupling": 4.856}, "structure_before_relaxing_A": {"symbols": ["O", "O", "O", "O", "O", "O", "O", "O", "O", "O", "O", "O", "Ga", "Ga", "Ga", "Ga", "Ga", "Ga", "Ga", "Ga"], "cell": [[5.861, 0.0, 0.0], [-2.865968, 12.101253, 0.0], [0.0, 0.0, 3.015658]], "positions": [[0.171825, 1.996707, 0.0], [2.803931, 2.093517, 0.0], [0.084757, 6.002222, 0.0], [2.910275, 6.099032, 0.0], [0.191102, 10.007736, 0.0], [2.823207, 10.104546, 0.0], [4.343259, 0.048405, 1.507829], [1.624086, 3.95711, 1.507829], [4.256191, 4.05392, 1.507829], [-1.261159, 8.047333, 1.507829], [1.370947, 8.144143, 1.507829], [-1.348227, 12.052848, 1.507829], [3.046217, 4.114426, 0.0], [-0.051185, 7.986827, 0.0], [1.381799, 1.9362, 1.507829], [1.613233, 10.165053, 1.507829], [4.401558, 1.089113, 0.0], [-1.406526, 11.01214, 0.0], [0.026458, 4.961514, 1.507829], [2.968574, 7.139739, 1.507829]]}, "structure_after_relaxing_A": {"symbols": ["O", "O", "O", "O", "O", "O", "O", "O", "O", "O", "O", "O", "Ga", "Ga", "Ga", "Ga", "Ga", "Ga", "Ga", "Ga"], "cell": [[5.861, 0.0, 0.0], [-2.865968, 12.101253, 0.0], [0.0, 0.0, 3.015224]], "positions": [[0.172199, 1.965587, 0.0], [2.815532, 2.104829, -0.0], [0.084537, 6.007767, -0.0], [2.910495, 6.093486, 0.0], [0.1795, 9.996424, 0.0], [2.822833, 10.135666, -0.0], [4.343479, 0.042859, 1.507612], [1.612484, 3.945798, 1.507612], [4.255817, 4.085039, 1.507612], [-1.260785, 8.016214, 1.507612], [1.382548, 8.155455, 1.507612], [-1.348447, 12.058394, 1.507612], [3.028705, 4.136178, -0.0], [-0.033673, 7.965075, 0.0], [1.399311, 1.914449, 1.507612], [1.595721, 10.186804, 1.507612], [4.404574, 1.095142, -0.0], [-1.409542, 11.006111, 0.0], [0.023442, 4.955484, 1.507612], [2.97159, 7.145769, 1.507612]]}}, {"material": "β-In₀.₂₅Ga₁.₇₅O₃", "is_an_ordered_model_of_an_alloy": true, "strains_along_the_cell_vectors_in_the_plane_percent": [0.0, 0.0], "principal_strains_in_the_plane_percent": [0.0, 0.0], "strain_along_the_growth_percent": 0.03, "mean_bonds_A": {"In–O": 2.141, "Ga–O": 2.011, "Ga–O in tetrahedra": 1.848}, "electronic_permittivity_r2scan": 3.82, "share_of_exact_exchange": 0.262, "orbitals_of_the_edges_r2scan": {"valence": {"O 2p": 0.984, "Ga 3d": 0.011}, "conduction": {"O 2s": 0.308, "O 2p": 0.015, "In 5s": 0.106, "Ga 4s": 0.559, "Ga 4p": 0.011}}, "gap_eV": {"r²SCAN": 2.782, "HSE06": 3.912, "dielectric-dependent hybrid": 4.746, "that hybrid with spin–orbit coupling": 4.747}, "structure_before_relaxing_A": {"symbols": ["O", "O", "O", "O", "O", "O", "O", "O", "O", "O", "O", "O", "In", "Ga", "Ga", "Ga", "Ga", "Ga", "Ga", "Ga"], "cell": [[5.861, 0.0, 0.0], [-2.865968, 12.101253, 0.0], [0.0, 0.0, 3.086]], "positions": [[0.171825, 1.996707, 0.0], [2.803931, 2.093517, 0.0], [0.084757, 6.002222, 0.0], [2.910275, 6.099032, 0.0], [0.191102, 10.007736, 0.0], [2.823207, 10.104546, 0.0], [4.343259, 0.048405, 1.543], [1.624086, 3.95711, 1.543], [4.256191, 4.05392, 1.543], [-1.261159, 8.047333, 1.543], [1.370947, 8.144143, 1.543], [-1.348227, 12.052848, 1.543], [3.046217, 4.114426, 0.0], [-0.051185, 7.986827, 0.0], [1.381799, 1.9362, 1.543], [1.613233, 10.165053, 1.543], [4.401558, 1.089113, 0.0], [-1.406526, 11.01214, 0.0], [0.026458, 4.961514, 1.543], [2.968574, 7.139739, 1.543]]}, "structure_after_relaxing_A": {"symbols": ["O", "O", "O", "O", "O", "O", "O", "O", "O", "O", "O", "O", "In", "Ga", "Ga", "Ga", "Ga", "Ga", "Ga", "Ga"], "cell": [[5.861, 0.0, 0.0], [-2.865968, 12.101253, 0.0], [0.0, 0.0, 3.086981]], "positions": [[0.136097, 1.854593, 0.0], [2.745886, 1.959608, 0.0], [0.1395, 6.067991, 0.0], [2.956919, 6.281229, 0.0], [0.186594, 10.015025, 0.0], [2.810455, 10.108569, 0.0], [4.326819, 0.004316, 1.54349], [1.513977, 3.885846, 1.54349], [4.414574, 4.054143, 1.54349], [-1.205242, 8.082825, 1.54349], [1.381438, 8.207431, 1.54349], [-1.386282, 11.984936, 1.54349], [3.024133, 4.14363, 0.0], [-0.011925, 8.022356, 0.0], [1.319384, 1.822645, 1.54349], [1.597009, 10.188692, 1.54349], [4.357974, 1.011979, 0.0], [-1.42324, 10.978329, 0.0], [0.061855, 5.051211, 1.54349], [3.004398, 7.287177, 1.54349]]}}], "superlattice": {"thicknesses_A": {"β-Ga₂O₃": 10.6, "β-In₀.₂₅Ga₁.₇₅O₃": 10.8}, "atoms_held": [2, 5, 9, 12, 16, 19, 22, 25, 29, 32, 36, 39, 44, 47, 50, 53, 58, 61, 64, 67, 71, 74, 78, 81, 85, 88, 93, 96, 100, 103, 107, 110, 113, 116, 121, 124, 127, 130, 135, 138], "structure_before_relaxing_A": {"symbols": ["O", "O", "O", "O", "O", "O", "O", "O", "O", "O", "O", "O", "O", "O", "O", "O", "O", "O", "O", "O", "O", "O", "O", "O", "O", "O", "O", "O", "O", "O", "O", "O", "O", "O", "O", "O", "O", "O", "O", "O", "O", "O", "Ga", "Ga", "Ga", "Ga", "Ga", "Ga", "Ga", "Ga", "Ga", "Ga", "Ga", "Ga", "Ga", "Ga", "Ga", "Ga", "Ga", "Ga", "Ga", "Ga", "Ga", "Ga", "Ga", "Ga", "Ga", "Ga", "Ga", "Ga", "O", "O", "O", "O", "O", "O", "O", "O", "O", "O", "O", "O", "O", "O", "O", "O", "O", "O", "O", "O", "O", "O", "O", "O", "O", "O", "O", "O", "O", "O", "O", "O", "O", "O", "O", "O", "O", "O", "O", "O", "O", "O", "In", "In", "In", "Ga", "Ga", "Ga", "Ga", "Ga", "Ga", "Ga", "Ga", "Ga", "Ga", "Ga", "Ga", "Ga", "Ga", "Ga", "Ga", "Ga", "Ga", "Ga", "Ga", "Ga", "Ga", "Ga", "Ga", "Ga"], "cell": [[5.861, 0.0, 0.0], [-2.865968, 12.101253, 0.0], [0.0, 0.0, 21.357718]], "positions": [[0.172199, 1.965587, 0.0], [0.172199, 1.965587, 3.015224], [0.172199, 1.965587, 6.030448], [0.172199, 1.965587, 9.045672], [2.815532, 2.104829, 3.015224], [2.815532, 2.104829, 6.030448], [2.815532, 2.104829, 9.045672], [0.084537, 6.007767, 0.0], [0.084537, 6.007767, 3.015224], [0.084537, 6.007767, 6.030448], [0.084537, 6.007767, 9.045672], [2.910495, 6.093486, 3.015224], [2.910495, 6.093486, 6.030448], [2.910495, 6.093486, 9.045672], [0.1795, 9.996424, 0.0], [0.1795, 9.996424, 3.015224], [0.1795, 9.996424, 6.030448], [0.1795, 9.996424, 9.045672], [2.822833, 10.135666, 3.015224], [2.822833, 10.135666, 6.030448], [2.822833, 10.135666, 9.045672], [4.343479, 0.042859, 1.507612], [4.343479, 0.042859, 4.522836], [4.343479, 0.042859, 7.53806], [1.612484, 3.945798, 1.507612], [1.612484, 3.945798, 4.522836], [1.612484, 3.945798, 7.53806], [1.612484, 3.945798, 10.553284], [4.255817, 4.085039, 1.507612], [4.255817, 4.085039, 4.522836], [4.255817, 4.085039, 7.53806], [-1.260785, 8.016214, 1.507612], [-1.260785, 8.016214, 4.522836], [-1.260785, 8.016214, 7.53806], [-1.260785, 8.016214, 10.553284], [1.382548, 8.155455, 1.507612], [1.382548, 8.155455, 4.522836], [1.382548, 8.155455, 7.53806], [-1.348447, 12.058394, 1.507612], [-1.348447, 12.058394, 4.522836], [-1.348447, 12.058394, 7.53806], [-1.348447, 12.058394, 10.553284], [3.028705, 4.136178, 0.0], [3.028705, 4.136178, 3.015224], [3.028705, 4.136178, 6.030448], [3.028705, 4.136178, 9.045672], [-0.033673, 7.965075, 3.015224], [-0.033673, 7.965075, 6.030448], [-0.033673, 7.965075, 9.045672], [1.399311, 1.914449, 1.507612], [1.399311, 1.914449, 4.522836], [1.399311, 1.914449, 7.53806], [1.595721, 10.186804, 1.507612], [1.595721, 10.186804, 4.522836], [1.595721, 10.186804, 7.53806], [1.595721, 10.186804, 10.553284], [4.404574, 1.095142, 0.0], [4.404574, 1.095142, 3.015224], [4.404574, 1.095142, 6.030448], [4.404574, 1.095142, 9.045672], [-1.409542, 11.006111, 3.015224], [-1.409542, 11.006111, 6.030448], [-1.409542, 11.006111, 9.045672], [0.023442, 4.955484, 1.507612], [0.023442, 4.955484, 4.522836], [0.023442, 4.955484, 7.53806], [2.97159, 7.145769, 1.507612], [2.97159, 7.145769, 4.522836], [2.97159, 7.145769, 7.53806], [2.97159, 7.145769, 10.553284], [0.136097, 1.854593, 12.096775], [0.136097, 1.854593, 15.183756], [0.136097, 1.854593, 18.270737], [2.745886, 1.959608, 12.096775], [2.745886, 1.959608, 15.183756], [2.745886, 1.959608, 18.270737], [2.745886, 1.959608, 0.0], [0.1395, 6.067991, 12.096775], [0.1395, 6.067991, 15.183756], [0.1395, 6.067991, 18.270737], [2.956919, 6.281229, 12.096775], [2.956919, 6.281229, 15.183756], [2.956919, 6.281229, 18.270737], [2.956919, 6.281229, 0.0], [0.186594, 10.015025, 12.096775], [0.186594, 10.015025, 15.183756], [0.186594, 10.015025, 18.270737], [2.810455, 10.108569, 12.096775], [2.810455, 10.108569, 15.183756], [2.810455, 10.108569, 18.270737], [2.810455, 10.108569, 0.0], [4.326819, 0.004316, 10.553284], [4.326819, 0.004316, 13.640265], [4.326819, 0.004316, 16.727246], [4.326819, 0.004316, 19.814227], [1.513977, 3.885846, 13.640265], [1.513977, 3.885846, 16.727246], [1.513977, 3.885846, 19.814227], [4.414574, 4.054143, 10.553284], [4.414574, 4.054143, 13.640265], [4.414574, 4.054143, 16.727246], [4.414574, 4.054143, 19.814227], [-1.205242, 8.082825, 13.640265], [-1.205242, 8.082825, 16.727246], [-1.205242, 8.082825, 19.814227], [1.381438, 8.207431, 10.553284], [1.381438, 8.207431, 13.640265], [1.381438, 8.207431, 16.727246], [1.381438, 8.207431, 19.814227], [-1.386282, 11.984936, 13.640265], [-1.386282, 11.984936, 16.727246], [-1.386282, 11.984936, 19.814227], [3.024133, 4.14363, 12.096775], [3.024133, 4.14363, 15.183756], [3.024133, 4.14363, 18.270737], [-0.011925, 8.022356, 12.096775], [-0.011925, 8.022356, 15.183756], [-0.011925, 8.022356, 18.270737], [-0.011925, 8.022356, 0.0], [1.319384, 1.822645, 10.553284], [1.319384, 1.822645, 13.640265], [1.319384, 1.822645, 16.727246], [1.319384, 1.822645, 19.814227], [1.597009, 10.188692, 13.640265], [1.597009, 10.188692, 16.727246], [1.597009, 10.188692, 19.814227], [4.357974, 1.011979, 12.096775], [4.357974, 1.011979, 15.183756], [4.357974, 1.011979, 18.270737], [-1.42324, 10.978329, 12.096775], [-1.42324, 10.978329, 15.183756], [-1.42324, 10.978329, 18.270737], [-1.42324, 10.978329, 0.0], [0.061855, 5.051211, 10.553284], [0.061855, 5.051211, 13.640265], [0.061855, 5.051211, 16.727246], [0.061855, 5.051211, 19.814227], [3.004398, 7.287177, 13.640265], [3.004398, 7.287177, 16.727246], [3.004398, 7.287177, 19.814227]]}, "structure_after_relaxing_A": {"symbols": ["O", "O", "O", "O", "O", "O", "O", "O", "O", "O", "O", "O", "O", "O", "O", "O", "O", "O", "O", "O", "O", "O", "O", "O", "O", "O", "O", "O", "O", "O", "O", "O", "O", "O", "O", "O", "O", "O", "O", "O", "O", "O", "Ga", "Ga", "Ga", "Ga", "Ga", "Ga", "Ga", "Ga", "Ga", "Ga", "Ga", "Ga", "Ga", "Ga", "Ga", "Ga", "Ga", "Ga", "Ga", "Ga", "Ga", "Ga", "Ga", "Ga", "Ga", "Ga", "Ga", "Ga", "O", "O", "O", "O", "O", "O", "O", "O", "O", "O", "O", "O", "O", "O", "O", "O", "O", "O", "O", "O", "O", "O", "O", "O", "O", "O", "O", "O", "O", "O", "O", "O", "O", "O", "O", "O", "O", "O", "O", "O", "O", "O", "In", "In", "In", "Ga", "Ga", "Ga", "Ga", "Ga", "Ga", "Ga", "Ga", "Ga", "Ga", "Ga", "Ga", "Ga", "Ga", "Ga", "Ga", "Ga", "Ga", "Ga", "Ga", "Ga", "Ga", "Ga", "Ga", "Ga"], "cell": [[5.861, 0.0, 0.0], [-2.865968, 12.101253, 0.0], [0.0, 0.0, 21.357718]], "positions": [[0.17084, 1.909879, -0.022588], [0.176477, 1.954019, 3.004174], [0.172199, 1.965587, 6.030448], [0.170001, 1.915697, 9.050158], [2.815917, 2.10265, 3.005593], [2.815532, 2.104829, 6.030448], [2.807055, 2.087519, 9.049604], [0.105023, 6.044465, -0.002296], [0.086054, 6.010638, 3.013831], [0.084537, 6.007767, 6.030448], [0.107252, 6.047276, 9.031464], [2.907945, 6.099087, 3.005143], [2.910495, 6.093486, 6.030448], [2.919964, 6.113252, 9.075177], [0.178956, 9.999083, -0.017595], [0.178114, 9.994471, 3.010981], [0.1795, 9.996424, 6.030448], [0.18038, 10.001694, 9.045737], [2.819718, 10.141237, 3.008374], [2.822833, 10.135666, 6.030448], [2.817654, 10.124589, 9.058927], [4.338228, 0.036643, 1.492707], [4.343479, 0.042859, 4.522836], [4.340618, 0.038714, 7.537907], [1.607686, 3.945886, 1.499443], [1.612484, 3.945798, 4.522836], [1.610897, 3.946435, 7.534363], [1.566042, 3.915709, 10.472811], [4.254678, 4.100365, 1.520748], [4.255817, 4.085039, 4.522836], [4.260007, 4.092788, 7.517288], [-1.262517, 8.018719, 1.49514], [-1.260785, 8.016214, 4.522836], [-1.263749, 8.022134, 7.537936], [-1.234866, 8.048536, 10.56967], [1.385047, 8.161904, 1.496233], [1.382548, 8.155455, 4.522836], [1.385409, 8.160669, 7.536709], [-1.348356, 12.042954, 1.488771], [-1.348447, 12.058394, 4.522836], [-1.350163, 12.046148, 7.545172], [-1.367163, 12.019433, 10.581533], [3.024126, 4.131871, 0.027306], [3.027511, 4.136622, 3.020839], [3.028705, 4.136178, 6.030448], [3.024408, 4.131063, 9.002852], [-0.036339, 7.96886, 3.009585], [-0.033673, 7.965075, 6.030448], [-0.029734, 7.991474, 9.043893], [1.396283, 1.898489, 1.488078], [1.399311, 1.914449, 4.522836], [1.395742, 1.897938, 7.545205], [1.598028, 10.185839, 1.492433], [1.595721, 10.186804, 4.522836], [1.597327, 10.187842, 7.54047], [1.595562, 10.185997, 10.578922], [4.388415, 1.0745, -0.029674], [4.404524, 1.087437, 3.004869], [4.404574, 1.095142, 6.030448], [4.389603, 1.077552, 9.057378], [-1.409485, 11.006878, 3.008804], [-1.409542, 11.006111, 6.030448], [-1.416154, 10.994542, 9.056569], [0.02277, 4.971037, 1.496798], [0.023442, 4.955484, 4.522836], [0.024697, 4.966729, 7.54182], [2.970417, 7.143521, 1.486702], [2.97159, 7.145769, 4.522836], [2.971235, 7.145186, 7.545262], [2.985531, 7.215235, 10.562238], [0.140375, 1.899238, 12.101055], [0.136097, 1.854593, 15.183756], [0.138685, 1.890832, 18.275315], [2.756594, 1.972078, 12.104587], [2.745886, 1.959608, 15.183756], [2.75531, 1.969437, 18.266825], [2.807707, 2.088943, -0.022327], [0.110694, 6.026238, 12.081905], [0.1395, 6.067991, 15.183756], [0.108957, 6.028197, 18.295942], [2.940057, 6.261653, 12.128143], [2.956919, 6.281229, 15.183756], [2.94002, 6.259649, 18.247342], [2.916776, 6.113483, -0.047258], [0.18404, 10.006685, 12.095679], [0.186594, 10.015025, 15.183756], [0.182775, 10.004772, 18.281794], [2.813627, 10.118134, 12.109823], [2.810455, 10.108569, 15.183756], [2.809482, 10.121366, 18.268119], [2.816326, 10.126418, -0.030401], [4.334999, 0.021541, 10.568618], [4.329518, 0.00586, 13.641341], [4.326819, 0.004316, 16.727246], [4.331672, 0.020323, 19.813063], [1.523858, 3.886937, 13.629344], [1.513977, 3.885846, 16.727246], [1.565244, 3.914014, 19.901839], [4.33405, 4.06712, 10.415944], [4.409529, 4.046221, 13.624737], [4.414574, 4.054143, 16.727246], [4.327513, 4.072985, 19.95984], [-1.203939, 8.077557, 13.640323], [-1.205242, 8.082825, 16.727246], [-1.235556, 8.044837, 19.810888], [1.380273, 8.181071, 10.56863], [1.376916, 8.20324, 13.63961], [1.381438, 8.207431, 16.727246], [1.380829, 8.180132, 19.811456], [-1.384242, 11.995609, 13.646629], [-1.386282, 11.984936, 16.727246], [-1.367069, 12.018028, 19.800809], [3.037635, 4.145194, 12.05676], [3.024133, 4.14363, 15.183756], [3.037872, 4.139855, 18.308191], [-0.019438, 7.996252, 12.094958], [-0.011925, 8.022356, 15.183756], [-0.021021, 7.998755, 18.280966], [-0.031536, 7.989081, -0.015953], [1.35998, 1.866074, 10.574357], [1.325753, 1.837808, 13.647222], [1.319384, 1.822645, 16.727246], [1.357724, 1.866187, 19.807929], [1.59494, 10.185645, 13.642354], [1.597009, 10.188692, 16.727246], [1.595332, 10.183407, 19.804456], [4.374738, 1.02471, 12.108394], [4.357974, 1.011979, 15.183756], [4.371825, 1.016534, 18.267747], [-1.417901, 10.986523, 12.107762], [-1.42324, 10.978329, 15.183756], [-1.419457, 10.983571, 18.273168], [-1.416351, 10.996181, -0.026862], [0.042946, 5.000328, 10.536529], [0.062924, 5.03871, 13.643487], [0.061855, 5.051211, 16.727246], [0.041558, 5.000427, 19.845504], [3.002751, 7.288288, 13.648574], [3.004398, 7.287177, 16.727246], [2.984837, 7.209207, 19.81843]]}}, "run_times": ["r²SCAN relaxation of a strained layer in the DFT code, 2 runs (20 atoms): 35 to 73 s each on 16 vCPUs (Intel Xeon).", "r²SCAN bands and permittivity of a strained layer in the DFT code, 2 runs (20 atoms): 77 to 154 s each on 16 vCPUs (AMD EPYC, Intel Xeon).", "r²SCAN, HSE06, dielectric-dependent hybrid and spin–orbit levels of a strained layer in the DFT code, 2 runs (20 atoms): 98 to 131 s each on 16 vCPUs (AMD EPYC, Intel Xeon).", "r²SCAN relaxation of the superlattice (140 atoms): 113 s on 16 vCPUs (AMD EPYC)."]}